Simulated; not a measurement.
{"formula": "ZrSnGe2O7", "space_group": "C2", "property": "surface energy and band edges", "of": {"face": "(1 0 0)", "termination": "O, with half a plane of O at 0.52 Å, Ge at 1.10 Å, half a plane of O at 1.31 Å and ZrSnO at 2.65 Å beneath it as cut"}, "method": {"name": "r²SCAN on a slab, with HSE06 for the band edges that are marked so", "program": "dft", "known_error": "In our tests on ten faces, ionisation energies were on average 0.4 eV off in HSE06 and 0.8 in r²SCAN, and up to 1.1 and 1.7 too low (MgO), and seven faces' affinities 0.3 and 0.4 eV off on average, and up to 0.9 and 1.2; the surface energy is untested."}, "notes": ["The band edges are the crystal's own, and leave out the face's states in the gap.", "The cut isn't flat, but goes round some atoms.", "The cut breaks 9.4 Zr–O (2.05 to 2.22 Å) and 4.7 Sn–O (2.23 Å) bonds per nm², besides 4.7 Sn–O (2.70 Å) contacts, for the two new faces together.", "The slab is bare and stoichiometric. A learned potential (PET-OMat) chose its cut and starting positions, from which r²SCAN relaxed it, with its middle held. A reconstruction may have been missed.", "The values leave out spin–orbit coupling.", "The remaining notes are on the crystal's structure and ground state.", "The gap in r²SCAN is typically 20 to 30% too narrow, by our tests."], "caution": "Some of these results are doubtful; see the notes after them.", "structure": {"cell": {"a": 7.2, "b": 8.723, "c": 4.869, "beta": 100.3}, "sites": [["Zr", "2a", 0, 0, 0], ["Sn", "2a", 0, 0.4004, 0], ["Ge", "4c", 0.2196, 0.6837, 0.432], ["O", "2b", 0, 0.6179, 0.5], ["O", "4c", 0.1255, 0.1995, 0.2478], ["O", "4c", 0.1892, 0.849, 0.2248], ["O", "4c", 0.1984, 0.0336, 0.7517]], "relaxed_in": "r²SCAN", "starting_structure": "a calculated one from the Open Quantum Materials Database", "slab": {"atoms": 55, "thickness_A": 17.7, "surface_cell": {"a": 4.87, "b": 8.72, "gamma": 90.0}}}, "values": {"surface_energy_J_per_m2": 0.94, "ionisation_energy_eV": 5.8, "electron_affinity_eV": 2.47, "ionisation_energy_hse06_eV": 6.2, "electron_affinity_hse06_eV": 2.09, "gap_at_face_eV": 2.68, "filled_surface_states_above_valence_top_eV": 0.13, "empty_surface_states_below_conduction_bottom_eV": 0.52, "tensile_surface_stress_averaged_over_directions_N_per_m": 0.5, "outer_atoms_move_out_from_slab_middle_A": {"O": -1.43}}, "ground_state": {"method": "r²SCAN", "program": "dft", "energy_above_hull_meV_per_atom": 94, "magnetic_order": "none"}, "notes_on_the_results": {"notes": ["Relaxing moves Sn atoms by up to 2.1 Å, so the values are of a face that has rearranged, and may no longer end as it was cut.", "The surface energy isn't converged with thickness: a thinner slab gives 1.08 J/m².", "The surface stress isn't converged with thickness: a thinner slab gives 1.3 N/m."]}, "run_times": {"this_property": ["The learned potential PET-OMat, first guess at the structure, which DFT may not use (11 atoms): 11 s on 4 vCPUs (AMD EPYC).", "The learned potential PET-OMat, screening and relaxations of candidate slabs, 5 runs (at most 128 atoms): from 1.9 min (1 face) to 7.4 min (12 faces) on 16 vCPUs (AMD EPYC), summing to 16 min.", "r²SCAN single point, 21 runs: from 17 s (33 atoms, 20 k-points, cell with vacuum) to 5.3 min (55 atoms, 80 k-points, cell with vacuum) on 16 vCPUs, summing to 31 min.", "r²SCAN single point, 7 runs: from 15 s (11 atoms, 84 k-points) to 57 s (33 atoms, 6 k-points, cell with vacuum) on 4 vCPUs, summing to 3.0 min.", "r²SCAN relaxation in a fixed cell, 4 runs (cell with vacuum): from 17 s (33 atoms, 8 k-points, 7 steps) to 3.0 min (110 atoms, 6 k-points, 11 steps) on 16 vCPUs, summing to 4.5 min.", "r²SCAN single point with band energies, 2 runs (cell with vacuum): 39 s (55 atoms, 15 k-points, bands at 22 k-points) and 2.3 min (110 atoms, 9 k-points, bands at 20 k-points) on 16 vCPUs (AMD EPYC).", "r²SCAN single point with band energies, 2 runs (11 atoms, bands at 1 k-point): 11 s (36 k-points) and 11 s (54 k-points) on 4 vCPUs (Intel Xeon).", "HSE06 single point with band energies (11 atoms, 36 k-points, bands at 5 k-points): 16 s on 16 vCPUs (Intel Xeon).", "HSE06 single point (33 atoms, 6 k-points, cell with vacuum): 38 s on 16 vCPUs (AMD EPYC).", "Together these used 15 vCPU-hours.", "These runs were for 7 cuts of its faces together."]}}